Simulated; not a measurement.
{"formula": "Eu4OI6", "space_group": "P6_3mc", "property": "magnetic ground state among collinear orders", "method": {"name": "r²SCAN+rVV10", "program": "dft", "known_error": "On compounds whose moments are Eu's in our tests, it told rightly whether a magnet has a net moment or is an antiferromagnet in 40 of 65, gave a net moment to 25 of the 51 antiferromagnets, and gave moments to all 6 that have no magnetic order. Its competing phases and elements may have used any of our builds. Put on one zero, their energies agreed within 0.13 meV per atom in nine of ten, but about one magnetic run in fifty ended in another state."}, "notes": ["The moments are spins alone, and a site's is that within a sphere whose radius is about 0.4 of its atom's shortest bond.", "A label such as Eu1 counts that element's sites, in the structure's order.", "The values with spin–orbit coupling rest on a further run, with no atom moved and the spins started along c. All the others leave it out.", "r²SCAN can make the volume of a compound of divalent Eu 5% too small.", "r²SCAN puts europium's filled 4f states too high, so the real gap may be much wider than r²SCAN's.", "With spin–orbit coupling a gap in r²SCAN+rVV10 is usually too narrow, so it needn't be nearer the real one than the gap without."], "caution": "Some of these results are doubtful; see the notes after them.", "structure": {"cell": {"a": 10.336, "c": 7.951}, "sites": [["Eu", "2b", "1/3", "2/3", 0], ["Eu", "6c", 0.2062, 0.7938, 0.3893], ["O", "2b", "1/3", "2/3", 0.2961], ["I", "6c", 0.1343, 0.8657, 0.0115], ["I", "6c", 0.465, 0.535, 0.6956]], "relaxed_in": "r²SCAN+rVV10", "starting_structure": "a measured one from the Crystallography Open Database"}, "values": {"magnetic_order": "ferromagnetic", "kind_of_order_is_decided_in_this_method": true, "net_moment_μB_per_formula_unit": 28.0, "magnetisation_T": 0.89, "site_moments_μB": {"Eu1": 6.7, "Eu2": 6.72, "O": -0.09, "I1": -0.03}, "with_spin_orbit": {"sizes_of_spin_moments_μB": {"Eu": 6.69}, "net_spin_moment_μB_per_formula_unit": 27.92}, "without_it_on_the_same_k_points": {"sizes_of_spin_moments_μB": {"Eu": 6.71}, "net_spin_moment_μB_per_formula_unit": 28.0}, "list_of_orders": [{"order": "parallel spins", "energy_meV_per_magnetic_atom": 0}, {"order": "spins opposed in none of the Eu1–Eu2 pairs at 3.84 Å, half at 5.29 Å, none of the Eu2–Eu2 pairs at 6.39 Å, half at 6.71 Å and half of the Eu1–Eu1 pairs at 7.17 Å", "energy_meV_per_magnetic_atom": 2.4}, {"order": "spins opposed in none of the Eu1–Eu2 pairs at 3.84 Å, all at 5.29 Å, none of the Eu2–Eu2 pairs at 6.39 Å, all at 6.71 Å and all of the Eu1–Eu1 pairs at 7.17 Å", "energy_meV_per_magnetic_atom": 3.0}]}, "ground_state": {"method": "r²SCAN+rVV10", "program": "dft", "energy_above_hull_meV_per_atom": 0}, "notes_on_the_results": {"notes": ["By their coarse meshes of k-points, the list's energies can be several meV off.", "The pairs that I bridges at over 140° are Eu–I–Eu at 6.39 to 7.17 Å (141 to 158°).", "This is the lowest state found from 30 collinear starts. The list's distances and energies, per Eu, are from rougher runs with fewer k-points, on the structure relaxed from parallel spins. With the full k-points, and relaxed only where that promised a gain, the best other state lies 2.4 meV per Eu higher. The list leaves out further states, from +3.1 up.", "The ground state's band edges weren't searched for again with spin–orbit coupling, so its gap with that may be too wide."]}}